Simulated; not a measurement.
{"material": "amorphous SiO₂/largely crystalline HfO₂ with an oxide layer of 75% Sn and 25% Mg", "family": "dipole layers between amorphous silica and largely crystalline hafnia", "design": {"dopant": "Sn", "codopant": "Mg", "share": 25}, "added_cations_1e14_per_cm2": {"Mg": 1.81, "Sn": 5.44}, "method": "Learned potentials made this structure. NEP89 quenched the two films, and PET-MAD relaxed them, and then, with every mass set to 25 u, melted the middle of the stack at 5000 K, held it at 3200 K for 4.5 ps, cooled it to 1400 K in 9 ps and then to 100 K, and relaxed it. r²SCAN at 500 eV (PAW, Γ point, dipole correction) then relaxed it for up to 12 steps, towards 0.12 eV/Å. Atoms tagged 0 stayed where the potentials put them, and those tagged 2 moved as one body. The undoped stacks' and crystalline oxides' values were calculated beforehand in the DFT code, with the same PAW files. A threshold shift is the vacuum step of a blank, which is the same stack with a layer of HfO₂, less this stack's.", "check_against_measurements": "This method missed its check: for six elements, differences between mean shifts were 0.32 V off, where 0.25 was allowed and predicting no change gives 0.44. That supports a large change's direction, and not its size. The other quantities are unchecked. No measured shift was compared for Sn.", "limits": "There is no silicon channel, gate metal or fixed charge, and the layer was put at the interface by hand. The potentials have no explicit long-range electrostatics. PET-MAD's energies favour large dipoles more than r²SCAN's do, so it probably exaggerates differences between layers. The slab's free faces can set its gap. The melt's height is fixed by an assumed volume for each oxide, which the added thickness mostly repeats.", "note": "This is one small glass. Its step scatters from glass to glass by 0.6 to 1.2 V, depending on the layer, so only the mean of many is a prediction. A state's shares are as the DFT code divides it among the atoms, and another division would give other shares.", "zero_of_the_shifts": "The blank only adds HfO₂ to HfO₂, which should shift nothing, yet its vacuum step lies 0.26 ± 0.05 V from that of the stack with no layer, for an unknown cause. So the zero of these shifts is unsure by about that much, and those from the blank were mostly more negative than the measured ones. This layer's mean shift is negative from the blank and positive from the stack with no layer, so the calculation doesn't show which way it moves a threshold.", "threshold_shift_of_all_cells_V": {"mean": -0.098, "standard_error": 0.077, "cells": 116, "mean_from_the_stack_with_no_layer": 0.179}, "r2SCAN": {"vacuum_step_hafnia_less_silica_eV": -1.457, "slab_gap_eV": 3.009, "highest_filled_state_shares": {"Si": 0.03, "O": 0.95, "Hf": 0.0, "Mg": 0.01, "Sn": 0.0}, "lowest_empty_state_shares": {"Si": 0.0, "O": 0.6, "Hf": 0.1, "Mg": 0.01, "Sn": 0.28}, "threshold_shift_V": -0.565, "largest_force_left_eV_per_angstrom": 0.078, "dopants": {"Mg": {"effective_coordination_number": 3.84, "oxygen_bond_angstrom": 1.984, "share_of_its_oxygens_on_Si": 0.5, "share_of_its_oxygens_on_Hf": 0.5}, "Sn": {"effective_coordination_number": 5.23, "oxygen_bond_angstrom": 2.044, "share_of_its_oxygens_on_Si": 0.12, "share_of_its_oxygens_on_Hf": 0.83}}, "Si_O_Si_bridges": 45, "oxygens_on_one_Si": 6, "O_O_bonds": 0}, "structure_from_the_learned_potentials": {"cell_angstrom": [10.5, 10.5, 29.0], "elements": "Si O O Si O O Si O O O O O O O O O O O Si Si O Si O O O O Si Si O O Si O O Si Si O Si O Si Si O O O O Si Si O O O O O O O Si Si O O O Si Si Si O O Si O O O Si O O O Si O Hf Hf O Hf O O O Hf O O Hf O O O O O O Hf Hf Hf O O O O Hf O Hf Hf O O Hf Hf O O Hf O Hf Hf O Hf O Hf O Hf O O O O O Hf O O Hf O O O Hf O O O O O O O O O O O Hf O Hf O O Mg O O O O Sn O Sn O Mg Sn Sn Sn O O O Sn O O O", "tags": "1101100101110010011011110110010001000101000001111001001000110110100010101112221221122122211212112222111212211222211211112211221211212112212211121111111111111111111111", "positions_angstrom": [[3.497, 7.99, 10.582], [3.886, 6.731, 9.698], [6.627, 9.704, 5.452], [9.497, 1.653, 10.659], [0.566, 5.88, 12.738], [6.718, 4.893, 7.646], [4.509, 2.993, 8.359], [5.881, 2.925, 9.201], [7.6, 8.615, 7.744], [0.727, 0.043, 14.923], [5.788, 5.819, 11.793], [6.868, 9.852, 10.184], [5.556, 5.339, 5.309], [1.045, 4.351, 5.97], [3.895, 9.461, 9.876], [8.348, 3.036, 8.309], [1.243, 9.675, 5.583], [7.548, 4.724, 10.203], [1.079, 6.184, 11.191], [0.204, 8.68, 6.36], [4.338, 7.939, 12.018], [7.108, 0.256, 11.58], [2.542, 0.343, 12.479], [1.292, 9.995, 10.255], [4.457, 6.346, 7.428], [7.967, 1.574, 11.067], [4.738, 6.444, 12.858], [7.862, 9.688, 6.529], [9.864, 2.401, 6.272], [1.535, 4.856, 10.369], [4.021, 10.445, 8.469], [7.293, 3.114, 5.861], [2.915, 6.08, 5.336], [1.034, 3.362, 9.92], [3.371, 5.82, 8.491], [4.822, 3.277, 6.78], [7.117, 3.914, 8.89], [10.45, 0.984, 11.865], [1.555, 5.878, 6.225], [7.225, 6.036, 11.098], [3.652, 4.265, 8.909], [3.831, 10.454, 5.348], [1.917, 5.953, 7.806], [3.85, 1.557, 8.558], [6.113, 4.17, 6.307], [1.484, 0.739, 11.318], [7.199, 7.27, 10.043], [10.123, 6.801, 10.79], [5.68, 0.649, 12.106], [1.891, 1.73, 6.201], [5.171, 9.845, 7.487], [1.925, 2.152, 10.594], [8.015, 0.734, 7.018], [0.844, 2.901, 6.706], [9.727, 6.867, 12.418], [9.223, 9.119, 5.851], [2.683, 10.059, 7.633], [0.941, 3.118, 8.319], [10.464, 9.776, 9.321], [7.694, 8.676, 9.423], [2.395, 0.167, 6.146], [2.019, 7.515, 11.042], [8.222, 6.261, 12.38], [8.362, 2.306, 6.838], [9.9, 0.828, 9.279], [4.749, 7.971, 5.43], [0.517, 7.113, 5.968], [4.431, 6.442, 5.814], [9.211, 8.97, 9.912], [0.293, 8.938, 7.967], [10.035, 3.174, 10.515], [5.069, 9.499, 5.888], [7.2, 0.429, 19.082], [6.309, 2.337, 19.36], [4.818, 9.395, 16.173], [3.602, 9.184, 21.872], [4.719, 7.435, 22.16], [6.084, 0.432, 23.633], [3.403, 0.343, 16.541], [3.6, 5.689, 21.872], [4.717, 0.434, 22.158], [4.846, 5.53, 18.065], [4.121, 2.212, 14.586], [7.383, 9.178, 23.261], [3.602, 2.186, 21.87], [10.0, 7.406, 20.123], [8.852, 5.681, 21.872], [6.128, 2.178, 21.674], [8.527, 0.428, 23.683], [3.568, 4.562, 16.02], [0.603, 2.061, 19.257], [2.134, 9.182, 23.265], [0.379, 5.8, 19.342], [3.278, 3.936, 23.684], [6.243, 0.383, 15.962], [5.092, 3.878, 20.078], [8.527, 3.926, 23.682], [4.717, 3.937, 22.158], [8.532, 7.43, 23.689], [7.379, 2.177, 23.259], [6.106, 9.2, 19.423], [7.271, 2.333, 17.343], [9.303, 9.259, 18.242], [2.132, 2.184, 23.26], [6.189, 5.646, 19.614], [0.836, 3.935, 23.634], [8.854, 9.178, 21.872], [0.312, 9.23, 19.542], [9.488, 5.941, 17.851], [9.971, 7.43, 22.164], [9.967, 3.929, 22.159], [0.883, 9.173, 21.681], [7.382, 5.679, 23.261], [1.666, 0.115, 18.912], [8.059, 4.312, 17.004], [3.283, 7.437, 23.691], [3.463, 0.716, 18.557], [1.384, 2.838, 17.324], [3.566, 5.424, 13.173], [6.632, 8.944, 17.423], [6.13, 9.176, 21.677], [6.09, 7.43, 23.634], [2.6, 0.72, 14.558], [4.292, 9.26, 18.351], [6.086, 3.933, 23.632], [2.131, 5.685, 23.264], [10.043, 0.529, 20.135], [0.878, 2.178, 21.676], [1.548, 2.53, 14.525], [8.312, 7.655, 17.431], [6.13, 5.68, 21.676], [4.896, 0.581, 20.001], [0.88, 5.678, 21.678], [10.367, 3.909, 19.87], [4.739, 2.385, 17.797], [3.278, 0.436, 23.683], [8.851, 2.177, 21.868], [9.962, 8.162, 13.323], [0.84, 7.429, 23.639], [0.836, 0.434, 23.634], [7.441, 4.155, 19.059], [8.16, 0.274, 17.121], [4.779, 7.358, 20.007], [9.968, 0.429, 22.159], [8.626, 8.979, 15.848], [7.128, 6.17, 16.669], [4.378, 9.909, 12.499], [8.0, 10.017, 12.729], [5.466, 6.886, 14.264], [9.836, 1.445, 17.665], [4.082, 7.462, 16.523], [5.203, 5.805, 15.93], [6.366, 4.079, 15.66], [3.457, 7.186, 18.443], [9.485, 3.82, 15.863], [2.954, 3.92, 14.228], [5.619, 2.251, 15.864], [9.37, 9.858, 14.162], [0.049, 2.151, 15.824], [4.024, 9.686, 14.396], [2.667, 2.477, 19.358], [1.62, 7.788, 18.826], [3.134, 3.819, 17.856], [2.291, 5.42, 18.686], [8.862, 1.062, 15.251], [7.267, 7.4, 19.297]]}, "structure_after_r2SCAN": {"cell_angstrom": [10.5, 10.5, 29.0], "elements": "Si O O Si O O Si O O O O O O O O O O O Si Si O Si O O O O Si Si O O Si O O Si Si O Si O Si Si O O O O Si Si O O O O O O O Si Si O O O Si Si Si O O Si O O O Si O O O Si O Hf Hf O Hf O O O Hf O O Hf O O O O O O Hf Hf Hf O O O O Hf O Hf Hf O O Hf Hf O O Hf O Hf Hf O Hf O Hf O Hf O O O O O Hf O O Hf O O O Hf O O O O O O O O O O O Hf O Hf O O Mg O O O O Sn O Sn O Mg Sn Sn Sn O O O Sn O O O", "tags": "1101100101110010011011110110010001000101000001111001001000110110100010101112221221122122211212112222111212211222211211112211221211212112212211121111111111111111111111", "positions_angstrom": [[3.392, 8.061, 10.519], [3.813, 6.773, 9.694], [6.627, 9.704, 5.452], [9.375, 1.74, 10.504], [0.526, 5.864, 12.75], [6.718, 4.893, 7.646], [4.509, 2.993, 8.359], [5.886, 2.918, 9.184], [7.6, 8.615, 7.744], [0.412, -0.054, 14.535], [5.677, 5.956, 11.777], [6.764, 9.907, 10.039], [5.556, 5.339, 5.309], [1.045, 4.351, 5.97], [3.828, 9.518, 9.859], [8.348, 3.036, 8.309], [1.243, 9.675, 5.583], [7.46, 4.749, 10.208], [0.991, 6.272, 11.192], [0.204, 8.68, 6.36], [4.225, 8.104, 11.932], [6.978, 0.336, 11.413], [2.382, 0.5, 12.3], [1.233, 10.099, 10.129], [4.457, 6.346, 7.428], [7.847, 1.647, 10.906], [4.595, 6.654, 12.756], [7.862, 9.688, 6.529], [9.864, 2.401, 6.272], [1.442, 4.963, 10.338], [4.021, 10.445, 8.469], [7.293, 3.114, 5.861], [2.915, 6.08, 5.336], [0.942, 3.474, 9.884], [3.371, 5.82, 8.491], [4.822, 3.277, 6.78], [7.117, 3.914, 8.89], [10.316, 1.067, 11.697], [1.555, 5.878, 6.225], [7.14, 6.053, 11.11], [3.652, 4.265, 8.909], [3.831, 10.454, 5.348], [1.917, 5.953, 7.806], [3.85, 1.557, 8.558], [6.113, 4.17, 6.307], [1.346, 0.863, 11.153], [7.193, 7.319, 10.096], [10.009, 6.852, 10.877], [5.571, 0.759, 11.958], [1.891, 1.73, 6.201], [5.171, 9.845, 7.487], [1.845, 2.302, 10.564], [8.015, 0.734, 7.018], [0.844, 2.901, 6.706], [9.599, 6.79, 12.492], [9.223, 9.119, 5.851], [2.683, 10.059, 7.633], [0.941, 3.118, 8.319], [10.388, 9.84, 9.248], [7.652, 8.704, 9.408], [2.395, 0.167, 6.146], [1.907, 7.601, 10.981], [8.136, 6.108, 12.403], [8.362, 2.306, 6.838], [9.816, 0.887, 9.15], [4.749, 7.971, 5.43], [0.517, 7.113, 5.968], [4.431, 6.442, 5.814], [9.164, 9.039, 9.893], [0.293, 8.938, 7.967], [9.929, 3.268, 10.427], [5.069, 9.499, 5.888], [6.48, 0.9, 18.794], [5.578, 2.796, 19.072], [4.279, 9.792, 15.968], [2.814, 9.683, 21.513], [3.932, 7.934, 21.802], [5.297, 0.932, 23.274], [2.834, 0.763, 16.232], [2.813, 6.188, 21.514], [3.929, 0.933, 21.799], [4.008, 5.912, 17.788], [3.534, 2.58, 14.239], [6.595, 9.677, 22.903], [2.814, 2.685, 21.512], [9.243, 7.914, 19.745], [8.065, 6.18, 21.514], [5.341, 2.677, 21.316], [7.739, 0.927, 23.325], [2.869, 4.921, 15.725], [-0.114, 2.57, 18.962], [1.347, 9.682, 22.907], [-0.333, 6.28, 19.051], [2.49, 4.435, 23.326], [5.673, 0.824, 15.655], [4.34, 4.368, 19.73], [7.739, 4.426, 23.324], [3.929, 4.436, 21.8], [7.744, 7.929, 23.331], [6.592, 2.677, 22.9], [5.407, 9.681, 19.147], [6.595, 2.755, 17.014], [8.617, 9.762, 17.899], [1.344, 2.684, 22.902], [5.485, 6.121, 19.221], [0.048, 4.434, 23.276], [8.066, 9.677, 21.513], [-0.39, 9.738, 19.207], [8.798, 6.326, 17.537], [9.183, 7.929, 21.805], [9.179, 4.429, 21.8], [0.095, 9.672, 21.323], [6.594, 6.178, 22.903], [0.928, 0.627, 18.523], [7.392, 4.705, 16.757], [2.496, 7.936, 23.333], [2.751, 1.184, 18.214], [0.686, 3.373, 17.038], [3.376, 5.683, 13.056], [6.005, 9.388, 17.163], [5.343, 9.675, 21.319], [5.302, 7.929, 23.276], [2.069, 0.949, 14.29], [3.604, 9.717, 18.064], [5.298, 4.432, 23.274], [1.344, 6.184, 22.906], [9.314, 1.018, 19.791], [0.091, 2.677, 21.318], [0.93, 2.731, 14.286], [7.646, 8.059, 17.233], [5.342, 6.179, 21.318], [4.143, 1.067, 19.679], [0.092, 6.178, 21.32], [9.615, 4.406, 19.561], [4.054, 2.823, 17.478], [2.49, 0.935, 23.324], [8.064, 2.676, 21.51], [9.672, 8.048, 13.443], [0.053, 7.928, 23.281], [0.048, 0.934, 23.275], [6.718, 4.553, 18.804], [7.509, 0.731, 16.818], [4.032, 7.799, 19.655], [9.18, 0.928, 21.801], [7.96, 9.167, 15.563], [6.308, 6.517, 16.791], [4.183, 10.123, 12.373], [7.883, 10.031, 12.497], [5.202, 7.202, 14.173], [9.089, 2.068, 17.413], [3.423, 7.877, 16.236], [4.486, 6.171, 15.703], [5.702, 4.522, 15.432], [2.722, 7.651, 18.116], [8.733, 4.259, 15.452], [2.322, 4.265, 13.918], [4.958, 2.676, 15.563], [9.071, 9.869, 14.039], [-0.598, 2.691, 15.569], [3.598, 9.957, 14.191], [1.962, 2.954, 19.041], [0.92, 8.277, 18.548], [2.465, 4.305, 17.6], [1.521, 5.905, 18.332], [8.569, 1.212, 15.05], [6.555, 7.915, 19.117]]}, "run_times": ["melt and quench of 2 cells with the learned potential PET-MAD, 64 runs (166 atoms): 2,126 to 6,181 s each on 4 vCPUs (AMD EPYC, Intel Xeon).", "r²SCAN relaxation, 127 runs (166 atoms): 137 to 1,280 s each on 16 vCPUs (AMD EPYC, Intel Xeon).", "HSE06 single point, 4 runs (166 atoms): 487 to 764 s each on 16 vCPUs (AMD EPYC, Intel Xeon)."]}